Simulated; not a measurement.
{"formula": "CaScF5", "space_group": "C2/c", "property": "electronic permittivity and Born charges", "method": {"name": "HSE06 perturbation theory, with the ions held, on the structure from r²SCAN", "program": "dft", "known_error": "In our tests of HSE06 on 19 crystals without moments, the electronic permittivity was typically 2% from the measured one, and at worst 35% too low."}, "notes": ["The indices and the reflectance, at normal incidence, hold well below the gap and above the vibrations, and the polarisability is by Clausius and Mossotti's relation. A single permittivity is a mean over directions, and the single index and the reflectance follow from the mean electronic permittivity. The principal indices are listed lowest first, and the birefringence is their spread.", "Tensors have x along a and y in the plane of a and b, and a Born tensor is that of the atom at its site's listed position, with a row for each direction of the field. An element's sites are numbered in the structure's order.", "The structure's stability wasn't tested in HSE06.", "The remaining notes are on the crystal's structure and ground state.", "The gap of a halide in r²SCAN is typically 25 to 35% too narrow, by our tests."], "values": {"electronic_permittivity": 2.02, "refractive_index": 1.42, "principal_refractive_indices": [1.404, 1.422, 1.436], "birefringence": 0.032, "reflectance_below_the_gap": 0.03, "electronic_polarisability_Å3_per_formula_unit": 6.54, "electronic_permittivity_tensor": [[2.04, 0, 0.04], [0, 2.02, 0], [0.04, 0, 1.99]], "born_charges_e": [{"site": "Ca", "mean": 2.43, "tensor": [[2.54, 0, 0.09], [0, 2.38, 0], [0.11, 0, 2.36]]}, {"site": "Sc", "mean": 3.53, "tensor": [[3.61, -0.19, 0.14], [-0.11, 3.54, 0.11], [0.12, 0.18, 3.44]]}, {"site": "F1", "mean": -1.2, "tensor": [[-0.86, 0, 0.54], [0, -0.99, 0], [0.54, 0, -1.76]]}, {"site": "F2", "mean": -1.18, "tensor": [[-0.77, -0.11, 0.17], [-0.09, -1.74, 0.15], [0.17, 0.17, -1.03]]}, {"site": "F3", "mean": -1.2, "tensor": [[-1.88, -0.11, -0.55], [-0.08, -0.73, -0.03], [-0.55, -0.04, -0.99]]}]}, "structure": {"cell": {"a": 9.204, "b": 6.637, "c": 7.815, "beta": 115.09}, "sites": [["Ca", "4e", 0, 0.4581, 0.25], ["Sc", "4a", 0, 0, 0], ["F", "4e", 0, 0.0909, 0.25], ["F", "8f", 0.0122, 0.3008, 0.9672], ["F", "8f", 0.236, 0.0239, 0.6225]], "relaxed_in": "r²SCAN", "starting_structure": "a calculated one from the Alexandria database"}, "ground_state": {"method": "r²SCAN", "program": "dft", "energy_above_hull_meV_per_atom": 35, "magnetic_order": "none"}, "run_times": {"this_property": ["HSE06 single point (14 atoms, 15 k-points): 8 s on 16 vCPUs (AMD EPYC).", "HSE06 DFPT permittivity and Born charges with their ground state (14 atoms, 15 k-points, further k-points of its own for the field's response): 24 s on 16 vCPUs (AMD EPYC).", "Together these used 8.5 vCPU-minutes."]}}